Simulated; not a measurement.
{"step": "cyclo[CH(SiI2)CHCHCHCH]* → (Cp)* + SiI2*", "abbreviations": {"Cp": "cyclopentadienyl, C5H5"}, "face": "C54-TiSi₂(131)", "about": "Part of a network of reactions for the thermal atomic layer deposition of TiSi2 on itself. The slab was cut from the crystal at rev-vdW-DF2's lattice (a = 4.805, b = 8.267, c = 8.541 Å), and is 7.5 Å thick, with its lowest 50% of atoms held and Si and Ti outermost. In rev-vdW-DF2 its surface energy is 10% above that of the lowest face that was tried, (111), at chemical potentials midway between those of the film's equilibria with its two neighbouring solids. In rev-vdW-DF2's tests of this slab with Cl, CO and an adatom, a finer k-mesh than the energies' moved an energy of adsorption by up to 0.01 eV (0.8%), a wider cell (where the site was the same) by 0.008 eV (0.5%), and more held layers by 0.01 eV (0.7%), where the percentages are of those energies' mean size. By rev-vdW-DF2's static energies this ending would take up more Si even at the film's Si-poor limit, so a lone fragment here binds to a face that would probably be partly covered. The film is taken to be this form of the crystal, though it may grow in another, or be amorphous.", "method": "Plane-wave PAW DFT in our DFT code. rev-vdW-DF2 made the structures and vibrations, from starts that learned potentials proposed, and r²SCAN+rVV10, optB88-vdW and RPBE are single points on those structures. optB88-vdW is close kin to rev-vdW-DF2, so their agreement shows little, and RPBE has no dispersion, so it binds large fragments too weakly. A star marks what is adsorbed. Each fragment is alone in its cell on a clean face, where a film that grows is crowded and rough. Energies are electronic, with no zero-point energy unless they say so. The slab is Ti24Si48, with its lowest 36 atoms held, in a cell of 1.11 nm² by 25 Å, with a dipole correction. Its k-mesh is 2×2 shifted for structures and 3×3 shifted for energies, which are extrapolated from a Gaussian smearing of 0.2 eV. Each energy had a search for lower electronic states. rev-vdW-DF2's also tested for a magnet, and the other methods have spin only where it found one. Wavenumbers are with the slab held still, so by the reduced mass the stretch of a bond to one of its atoms is too low, by up to about half where that atom is much the lighter. Reactants and products are each at their lowest found, and apart, from runs that aren't among those timed here. Atoms count as bonded within 1.22 times the sum of their covalent radii plus 0.1 Å, and hollows of different stacking aren't told apart.", "search": "The learned potential PET-MAD began 36 scans and 80 guesses with the bonds half made, and refined the lowest, which it also tried at 24 other places. Another learned potential climbed from 32 copies of the lowest tops. DFT tried 2 of the lowest paths, and a lower one may exist. Moves between sites and conformers are taken to be faster than the step. One calculator jumped between all these structures, which is the likely cause of any warning on its trajectory's energy.", "known_errors": ["Against 15 barriers of small molecules on Ru, Rh, Ir and NiAl, derived from measurements (three are those of functionals that match molecular beams, one of them RPBE), the mean absolute error was 0.41 eV (46% of the mean size) in rev-vdW-DF2, 0.50 (55%) in r²SCAN+rVV10, 0.35 (39%) in optB88-vdW and 0.16 (18%) in RPBE. On average rev-vdW-DF2 put the 7 from the gas 0.56 eV (77%) too low, the 5 splittings on the surface 0.29 eV (31%) too low and the 3 recombinations 0.28 eV (22%) too high. In rev-vdW-DF2, 29 differences between them of over 0.2 eV (0.87 on average) were 58% off, and 86% had the right sign. So rev-vdW-DF2 missed our pass mark (0.2 eV and 25%, with differences under 50% off and 85% right in sign). RPBE met it. Trends between faces are barely tested. No measured case had a halogen, a precursor or a large ligand, or was on Mo or a silicide.", "A random 162 steps were searched again on PET-MAD alone, about three times as hard and from another seed. In rev-vdW-DF2 its top was over 0.1 eV lower (about 14% of a typical barrier) in 24, and that much higher in 11. Only 10 of the lower ones were converged saddles that lead to the products, and those were at most 0.5 eV lower.", "As a test of the program alone, VASP made r²SCAN+rVV10 single points on the same structures for 1099 steps of smaller fragments without spin. Its barriers differed from our DFT code's by a mean 0.004 eV (0.6% of their mean size), and by at most 0.03."], "outcome": "The top is a saddle that was converged on DFT's forces, with a negative curvature along its mode. DFT relaxations from its two sides gave the structures before and after it. Those could stop at 0.05 eV/Å, so either may be a shelf and no true minimum.", "top_above_the_reactants_eV": {"r²SCAN+rVV10": 0.79, "optB88-vdW": 0.69, "RPBE": 0.63}, "reaction_energy_eV": {"rev-vdW-DF2": -0.7, "r²SCAN+rVV10": -0.67, "optB88-vdW": -0.78, "RPBE": -1.07, "range": "0.40 eV, 50% of their mean size (0.11 eV without RPBE)", "signs": "agree"}, "rates": {"about": "By transition-state theory, at kT/h over the highest in free energy of the top and the two sides, with no tunnelling, diffusion or count of equivalent paths. Where two fragments meet, a constant is per site, and is to be multiplied by both coverages. The adsorbate's atoms vibrate harmonically on a rigid slab, with imaginary modes and those under 50 cm⁻¹ raised to that, which understates the entropy of what is loosely bound.", "°C": [200, 300, 400], "forward": {"rev-vdW-DF2_zero_point_change_to_the_top_eV": -0.05, "rev-vdW-DF2_prefactor_over_the_top_at_300_°C_per_s": "1.5e+13", "log10_rate_constant_per_s": {"rev-vdW-DF2": [6.2, 7.4, 8.3], "r²SCAN+rVV10": [5.2, 6.6, 7.7], "optB88-vdW": [6.3, 7.6, 8.5], "RPBE": [7.0, 8.1, 8.9], "range": [1.8, 1.5, 1.2], "range_without_RPBE": [1.1, 1.0, 0.8]}}, "backward": {"rev-vdW-DF2_zero_point_change_to_the_top_eV": -0.12, "rev-vdW-DF2_prefactor_over_the_top_at_300_°C_per_s": "2.4e+12", "log10_rate_constant_per_s": {"rev-vdW-DF2": [-1.4, 1.1, 2.8], "r²SCAN+rVV10": [-2.0, 0.6, 2.4], "optB88-vdW": [-2.1, 0.5, 2.3], "RPBE": [-4.5, -1.5, 0.6], "range": [3.1, 2.6, 2.2], "range_without_RPBE": [0.7, 0.6, 0.5]}}}, "in_rev-vdW-DF2": {"apart": {"cyclo[CH(SiI2)CHCHCHCH]*": "I to 1 Ti; Si to 1 Si and 1 Ti; C to 1 Si; C to 2 Ti; C to 1 Ti", "(Cp)*": "C to 1 Ti (×5)", "SiI2*": "Si to 1 Si and 1 Ti; I to 1 Ti"}, "along_the_path": {"before": {"eV_against_the_top_on_the_structures_mesh": -0.71, "parting_Si2–C4_Å": 1.95, "bonded": "I to 1 Ti; Si to 1 Si and 1 Ti; C to 1 Si; C to 2 Ti; C to 1 Ti"}, "top": {"eV_against_the_top_on_the_structures_mesh": 0.0, "parting_Si2–C4_Å": 2.63, "bonded": "I to 1 Ti; Si to 1 Si and 1 Ti; C to 1 Si; C to 2 Ti; C to 1 Ti"}, "after": {"eV_against_the_top_on_the_structures_mesh": -1.34, "parting_Si2–C4_Å": 4.36, "bonded": "I to 1 Ti; Si to 1 Si and 1 Ti; C to 1 Ti (×5)"}}, "at_the_top": {"bonds_to_the_slab_Å": {"I1–Ti(s)": [2.75], "Si2–Ti(s)": [2.44], "Si2–Si(s)": [2.76], "C6–Si(s)": [2.0], "C8–Ti(s)": [2.44, 2.47], "C10–Ti(s)": [2.26]}, "own_bonds_Å": {"I1–Si2": 2.78, "Si2–I3": 2.55, "C4–C6": 1.48, "C6–C8": 1.51, "C8–C10": 1.44, "C4–C12": 1.4, "C10–C12": 1.43}, "bader_charge_e": -1.46, "bader_charges_e": {"I1": -0.44, "Si2": 0.43, "I3": -0.45, "C4": -0.12, "C6": -0.51, "C8": -0.35, "C10": -0.23, "C12": -0.03}, "work_function_eV": {"clean": 4.38, "with_it": 4.43}, "d_band_centre_of_the_bonded_atoms_when_clean_eV": 1.09, "largest_move_of_a_slab_atom_Å": 0.15, "wavenumbers_cm-1": "215i 22 34 38 62 83 107 114 126 144 194 212 250 296 343 537 589 633 670 757 797 818 867 868 895 958 1012 1032 1051 1193 1215 1288 1350 1390 2747 3009 3025 3071 3119", "structure_Å": "I1 0.00 0.00 2.77; Si2 0.76 -2.45 1.70; I3 2.42 -3.12 3.52; C4 -1.35 -3.62 2.76; H5 -0.59 -3.51 3.52; C6 -1.49 -4.80 1.88; H7 -0.94 -5.72 2.14; C8 -2.96 -4.92 1.56; H9 -3.44 -5.93 1.57; C10 -3.59 -3.78 2.16; H11 -4.68 -3.64 2.28; C12 -2.61 -3.00 2.83; H13 -2.83 -2.09 3.39; Ti(s) -0.20 0.10 0.02; Ti(s) 0.81 -2.86 -0.71; Si(s) 2.42 -1.09 -0.03; Si(s) -1.18 -4.26 -0.01; Ti(s) -2.95 -6.11 -0.57; Ti(s) -3.82 -3.23 -0.02"}}, "run_times": ["a search for a fragment's poses with the learned potential PET-MAD (85 atoms): 932 s on 16 vCPUs (Intel Xeon).", "a search for a step's saddles with the learned potential PET-MAD (85 atoms): 2,629 s on 16 vCPUs (AMD EPYC).", "rev-vdW-DF2 search for a saddle and its ends in our DFT code, with the learned potential PET-MAD choosing the steps, 2 runs (85 atoms): 631 to 852 s each on 16 vCPUs (AMD EPYC, Intel Xeon).", "rev-vdW-DF2 relaxation of a slab in our DFT code (72 atoms): 31 s on 16 vCPUs (AMD EPYC).", "rev-vdW-DF2 single point on a slab in our DFT code, with a search for lower electronic states, 3 runs (72 to 85 atoms): 14 to 1,094 s each on 16 vCPUs (AMD EPYC, Intel Xeon).", "r²SCAN+rVV10 single point on a slab in our DFT code, with a search for lower electronic states, 2 runs (72 to 85 atoms): 104 to 123 s each on 16 vCPUs (AMD EPYC, Intel Xeon).", "optB88-vdW single point on a slab in our DFT code, with a search for lower electronic states, 2 runs (72 to 85 atoms): 31 to 40 s each on 16 vCPUs (AMD EPYC).", "RPBE single point on a slab in our DFT code, with a search for lower electronic states, 2 runs (72 to 85 atoms): 40 to 47 s each on 16 vCPUs (Intel Xeon).", "searches for saddles and their ends with a learned potential, and not DFT (85 atoms): 36 s on one shared H100.", "rev-vdW-DF2 force constants of an adsorbate by finite differences in our DFT code, 3 runs (85 atoms): 301 to 1,477 s each on 16 vCPUs (AMD EPYC, Intel Xeon)."]}